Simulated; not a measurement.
{"formula": "Pb5Zr3Ti2O15", "space_group": "Cm", "property": "orbital make-up of the electronic states", "method": {"name": "r²SCAN, with Löwdin's projections of the states", "program": "our DFT code", "known_error": "In our tests on 61 crystals, our DFT code and VASP agreed within 0.05 eV on a centre and 1 point on a share nine times in ten, but another choice of orbitals often changes a share by 10 to 60% of itself, and typically moves a centre by 0.1 eV, or by 0.3 for an early metal's d and 0.7 for a metal's p."}, "notes": ["Our DFT code projects the states on free atoms' orbitals, made orthogonal by Löwdin's method, and our own script averages over energy, so counts and shares are approximate.", "A shell's centre is the mean energy of the middle 80% of its filled states, over all its element's atoms, and its marks are the means around their 10% and 90% points. Its count includes its share of the bonds, so a formally empty shell has one too.", "What a shell has below the lowest energy that is counted, as in the 2s bands of N, O and F, is left out, so its count can be short.", "Energies are from the valence-band top, and states are counted down to −12 eV, or −17 for Pb 6s. A shell may have gaps between its marks, so its centre is a mean and needn't be a level. Weight in a distant band can pull a mark far out, and the centre too.", "The shares of the highest filled and the lowest empty state are means over any states that are degenerate with them. Those within 0.3 eV can differ, since a flatter band nearby can outweigh that state.", "The rest of the states lies in shells that aren't named, such as most elements' outer s, or in no orbital, as between the atoms. Most metals' empty p shells aren't projected on, so their neighbours' counts and shares take in part of that weight.", "These states are calculated without spin–orbit coupling, which would split Pb 6p.", "The remaining notes are on the crystal's structure and ground state.", "In a wide-gap oxide of Ti, V, Nb, Ta, Mo or W, the gap in r²SCAN is typically 0 to 15% below the measured edge of absorption, by our tests.", "With spin–orbit coupling a gap in r²SCAN is usually too narrow, so it needn't be nearer the real one than the gap without."], "structure": {"cell": {"a": 17.286, "b": 5.779, "c": 7.194, "beta": 105.52}, "sites": [["Pb", "2a", 0, 0, 0], ["Pb", "2a", 0.1833, 0, 0.8013], ["Pb", "2a", 0.3999, 0, 0.6043], ["Pb", "2a", 0.5895, 0, 0.4035], ["Pb", "2a", 0.7812, 0, 0.1879], ["Zr", "2a", 0.3885, 0, 0.0543], ["Zr", "2a", 0.7892, 0, 0.6551], ["Zr", "2a", 0.9903, 0, 0.454], ["Ti", "2a", 0.1926, 0, 0.2646], ["Ti", "2a", 0.5919, 0, 0.8634], ["O", "2a", 0.0918, 0, 0.3165], ["O", "2a", 0.2809, 0, 0.1229], ["O", "2a", 0.4908, 0, 0.9157], ["O", "2a", 0.6837, 0, 0.729], ["O", "2a", 0.8813, 0, 0.5072], ["O", "4b", 0.0426, 0.2635, 0.6335], ["O", "4b", 0.1386, 0.2482, 0.021], ["O", "4b", 0.236, 0.2525, 0.4132], ["O", "4b", 0.3436, 0.2383, 0.8215], ["O", "4b", 0.4469, 0.2581, 0.2245]], "relaxed_in": "r²SCAN", "starting_structure": "a calculated one from the Materials Project"}, "values": {"filled_shells": {"Pb 6s": {"electrons_per_atom": 1.8, "centre_eV": -5.49, "lower_mark_eV": -7.2, "upper_mark_eV": -0.7}, "Pb 6p": {"electrons_per_atom": 0.9, "centre_eV": -3.0, "lower_mark_eV": -4.4, "upper_mark_eV": -1.0}, "Zr 4d": {"electrons_per_atom": 1.8, "centre_eV": -3.37, "lower_mark_eV": -5.5, "upper_mark_eV": -1.6}, "Ti 3d": {"electrons_per_atom": 2.0, "centre_eV": -3.2, "lower_mark_eV": -4.9, "upper_mark_eV": -1.5}, "O 2p": {"electrons_per_atom": 4.9, "centre_eV": -2.31, "lower_mark_eV": -4.3, "upper_mark_eV": -0.8}}, "shares_within_0.3_eV_of_the_valence_band_top_percent": {"O 2p": 70, "Pb 6s": 22, "Pb 6p": 5, "Ti 3d": 1, "Zr 4d": 1, "the rest": 2}, "shares_within_0.3_eV_of_the_conduction_band_bottom_percent": {"Ti 3d": 72, "O 2p": 10, "Zr 4d": 8, "Pb 6p": 7, "the rest": 3}, "shares_of_the_highest_filled_state_percent": {"O 2p": 71, "Pb 6s": 23, "Pb 6p": 4, "the rest": 2}, "shares_of_the_lowest_empty_state_percent": {"Ti 3d": 49, "Pb 6p": 32, "O 2p": 7, "Zr 4d": 3, "the rest": 9}}, "ground_state": {"method": "r²SCAN", "program": "our DFT code", "energy_above_hull_meV_per_atom": 33, "magnetic_order": "none"}, "run_times": {"this_property": ["Our DFT code, r²SCAN single point with density of states (25 atoms, 100 k-points, 800-point k-mesh for the density of states): 2.6 min on 16 vCPUs (AMD EPYC)."]}}